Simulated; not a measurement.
{"formula": "AuSbS2", "space_group": "P-1", "property": "electric field gradients and quadrupole couplings", "method": {"name": "r²SCAN+rVV10", "program": "dft", "known_error": "These runs use's own PAW data, which differ from the ground state's."}, "notes": ["The gradients are for atoms at rest. Vzz is the tensor's principal value of largest size. A coupling is the size of eQVzz/h, for the isotope's tabulated quadrupole moment Q (Stone, IAEA, INDC(NDS)-0833, 2021). A site's number counts its element's sites in the structure's order.", "Spin–orbit coupling is left out, which can move the gradients at and beside Au and Sb. In our tests it moved some heavy elements' by next to nothing, and Bi's in Bi₂Se₃ by over half.", "The remaining notes are on the crystal's structure and ground state.", "The gap in r²SCAN+rVV10 is typically 20 to 30% too narrow, by our tests."], "caution": "The crystal's structure or ground state is in some doubt; see the notes after the results.", "values": {"sites": {"Au": {"Vzz_1e21_V_per_m2": -48.2, "asymmetry": 0.27, "Vzz_axis": "towards a neighbouring S", "isotope": "197Au", "quadrupole_coupling_size_MHz": 638, "highest_NQR_line_MHz": 323}, "Sb": {"Vzz_1e21_V_per_m2": -22.6, "asymmetry": 0.52, "isotope": "121Sb", "quadrupole_coupling_size_MHz": 297, "highest_NQR_line_MHz": 84.9}, "S1": {"Vzz_1e21_V_per_m2": -10.9, "asymmetry": 0.78, "isotope": "33S", "quadrupole_coupling_size_MHz": 18.3, "highest_NQR_line_MHz": 10.1}, "S2": {"Vzz_1e21_V_per_m2": -11.0, "asymmetry": 0.69, "isotope": "33S", "quadrupole_coupling_size_MHz": 18.4, "highest_NQR_line_MHz": 9.9}}}, "structure": {"cell": {"a": 5.561, "b": 6.46, "c": 6.531, "alpha": 117.8, "beta": 84.66, "gamma": 100.7}, "sites": [["Au", "2i", 0.0389, 0.472, 0.2285], ["Sb", "2i", 0.3577, 0.1092, 0.3129], ["S", "2i", 0.2295, 0.8757, 0.8613], ["S", "2i", 0.4037, 0.7206, 0.2735]], "relaxed_in": "r²SCAN+rVV10", "starting_structure": "a calculated one from the Alexandria database"}, "ground_state": {"method": "r²SCAN+rVV10", "program": "dft", "energy_above_hull_meV_per_atom": 86, "magnetic_order": "none"}, "notes_on_the_results": {"notes": ["By Löwdin's projections in the DFT code, Au's d orbitals hold 9.67 electrons, and dxy + dx²−y² − (dxz + dyz)/2 − dz² is +0.24, with z along the axis of Vzz. These counts move charge from anions to cations, so they compare only between sites with like neighbours, and to about 0.03 electron. A positive imbalance makes Vzz more positive, but uneven p orbitals, which aren't counted, often outweigh it.", "The gradient at Au is less sure than the known error says. Those of linear gold(I) were 11 to 38% too small, and those of square-planar gold(III) up to 1.9 mm/s off, most of all where the measured one is near zero.", "The remaining notes are on the crystal's structure and ground state.", "The crystal's relaxation moved far from the starting structure.", "Another structure of this formula, one built by analogy in space group C2/c, lies 39 meV per atom below the crystal."]}, "run_times": {"this_property": ["r²SCAN+rVV10 single point with electric field gradients (8 atoms, 210 k-points): 38 s on 4 vCPUs (Intel Xeon).", "r²SCAN+rVV10 single point (8 atoms, 210 k-points): 15 s on 16 vCPUs (AMD EPYC).", "Together these used 6.5 vCPU-minutes."]}}